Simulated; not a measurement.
{"series": "Knocking Hf, kicked with all its shared ligands, off bare monoclinic HfO₂(-111), along the normal, after a modification (7 in the cell, or 5.3 per nm²)", "what_changes": "the modifier, and with it the site", "about": "These values are gathered from the members' own records, and the series may have further members that aren't given here. A pair of members is compared in the methods that have both. The methods disagree on it if two put it in opposite orders, each by more than any stated margin, and it's otherwise too close to tell if one is within that margin. Signs are counted likewise. A percentage is null where the mean size is within the margin. Agreement between methods doesn't show that they're right.", "quantities": [{"quantity": "the least kick that takes it off, in eV", "methods_and_checks": ["Molecular dynamics in r²SCAN in VASP, on few k-points, with each threshold found to within 3%. Where surfaces are compared, each has one site, chosen for its few bonds to the host, and beside a foreign atom if any is. It needn't be the easiest site. A group's atoms all get the same velocity, and the threshold for a recoil of just one of them could be quite different. A sample was searched again in other functionals. Three thresholds in r²SCAN were checked against electron-beam damage. A threshold's largest part is the energy to free an atom, which was checked by 24 elements' cohesive energies, without zero-point or spin–orbit terms. In r²SCAN those are a mean of 0.36 eV (6%) off, and the differences between elements 0.51 eV (25%), of which 94% have the right sign. The three thresholds meet the marks that were set beforehand, and those differences miss theirs, of 20%. Neither check has a surface of this sort, so it's unchecked."], "members": [{"member": "O replaced by 2 Br: HfBr₄ from atom 87, with 4 bonds to Br, Hf and O", "note": "Its own record lists doubts.", "r²SCAN": 10.4}, {"member": "O replaced by 2 Cl: HfCl₂ from atom 91, with 6 bonds to Hf and O", "note": "HfCl₂O leaves. It probably has to squeeze past another atom. Its own record lists doubts.", "r²SCAN": 19.1}, {"member": "O replaced by 2 F: HfF₄ from atom 92, with 8 bonds to F, Hf and O", "note": "HfF₃ leaves. Its own record lists doubts.", "r²SCAN": 15.5}, {"member": "O replaced by S: HfS₃ from atom 93, with 8 bonds to Hf and O", "note": "HfS₂ leaves. Its own record lists doubts.", "r²SCAN": 16.8, "PBEsol": 16.4, "RPBE": 14.3}]}, {"quantity": "the frozen removal energy, in eV", "methods_and_checks": ["In VASP, on few k-points. The energy to take the kicked atoms far away with every atom frozen, theirs and the slab's, as single points on the r²SCAN structure. The slab and the free atoms are each neutral, and each the lowest that a few starting spins led to. The other methods start from r²SCAN's electronic states, and only rVV10 has long-range dispersion. Nothing relaxes, so it's more than a desorption energy. It can't be measured."], "members": [{"member": "O replaced by 2 Br: HfBr₄ from atom 87, with 4 bonds to Br, Hf and O", "note": "Its own record lists doubts.", "r²SCAN": 6.49, "r²SCAN+rVV10": 7.24, "PBEsol": 6.18, "RPBE": 4.48, "HSE06": 6.11}, {"member": "O replaced by 2 Cl: HfCl₂ from atom 91, with 6 bonds to Hf and O", "note": "Its own record lists doubts.", "r²SCAN": 18.16, "r²SCAN+rVV10": 18.86, "PBEsol": 18.01, "RPBE": 15.23, "HSE06": 17.88}, {"member": "O replaced by 2 F: HfF₄ from atom 92, with 8 bonds to F, Hf and O", "note": "Its own record lists doubts.", "r²SCAN": 15.97, "r²SCAN+rVV10": 16.57, "PBEsol": 14.94, "RPBE": 12.44, "HSE06": 15.62}, {"member": "O replaced by S: HfS₃ from atom 93, with 8 bonds to Hf and O", "note": "Its own record lists doubts.", "r²SCAN": 17.39, "r²SCAN+rVV10": 18.15, "PBEsol": 17.15, "RPBE": 14.22, "HSE06": 17.32}], "agreement": {"margin": 0.1, "all methods": {"on_each_member's_sign": {"agree": 4, "disagree": 0}, "on_each_pair's_order": {"agree": 6, "disagree": 0}}, "r²SCAN+rVV10 against r²SCAN": {"on_each_member's_sign": {"agree": 4, "disagree": 0}, "on_each_pair's_order": {"agree": 6, "disagree": 0}, "mean_difference": 0.702, "mean_absolute_difference_as_percent_of_the_mean_size": 4.8, "mean_absolute_difference_in_changes_between_members_as_percent_of_their_mean_size": 1.5}, "PBEsol against r²SCAN": {"on_each_member's_sign": {"agree": 4, "disagree": 0}, "on_each_pair's_order": {"agree": 6, "disagree": 0}, "mean_difference": -0.433, "mean_absolute_difference_as_percent_of_the_mean_size": 3.0, "mean_absolute_difference_in_changes_between_members_as_percent_of_their_mean_size": 7.4}, "RPBE against r²SCAN": {"on_each_member's_sign": {"agree": 4, "disagree": 0}, "on_each_pair's_order": {"agree": 6, "disagree": 0}, "mean_difference": -2.91, "mean_absolute_difference_as_percent_of_the_mean_size": 20.1, "mean_absolute_difference_in_changes_between_members_as_percent_of_their_mean_size": 13.2}, "HSE06 against r²SCAN": {"on_each_member's_sign": {"agree": 4, "disagree": 0}, "on_each_pair's_order": {"agree": 6, "disagree": 0}, "mean_difference": -0.27, "mean_absolute_difference_as_percent_of_the_mean_size": 1.9, "mean_absolute_difference_in_changes_between_members_as_percent_of_their_mean_size": 2.7}}}]}